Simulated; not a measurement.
{"formula": "EuBeH4", "space_group": "Pnma", "property": "Mössbauer parameters", "of": {"nucleus": "151Eu"}, "method": {"name": "r²SCAN", "program": "dft", "known_error": "In our tests its isomer shifts missed 26 measured ones by 1.3 mm/s on average, of a range of 14."}, "notes": ["The parameters are for atoms at rest. Velocities are for the γ ray of 21.54 keV. The coupling is eQVzz, for the ground level's tabulated quadrupole moment Q of +903 mb (Stone, IAEA, INDC(NDS)-0833, 2021).", "The isomer shift is against EuF₃, from the density at the nucleus by a straight line that is fitted to the measured shifts of 26 sites. It spreads the shifts of Eu(II) about half as widely again as they are measured. For Eu(III) it has held only in oxides and a fluoride. Beside Cl and Br, r²SCAN left that ion partly divalent, and its shift 4 mm/s too low. We haven't compared this nucleus's calculated couplings with measured ones.", "Spin–orbit coupling is left out, which can move the gradients at and beside Eu. In our tests it moved some heavy elements' by next to nothing, and Bi's in Bi₂Se₃ by over half.", "The gradients are those of the magnetic state, whose order, uneven filling of the orbitals or slight distortion can give a site a gradient or an asymmetry that the structure's symmetry forbids.", "The remaining notes are on the crystal's structure and ground state.", "r²SCAN can make the volume of a compound of divalent Eu 5% too small.", "r²SCAN puts europium's filled 4f states too high, so the real gap may be much wider than r²SCAN's.", "r²SCAN can choose the wrong magnetic order, or give one to a crystal that really has none."], "values": {"sites": {"Eu": {"isomer_shift_mm_per_s": -12.1, "quadrupole_coupling_mm_per_s": -4.94, "Vzz_1e21_V_per_m2": -3.93, "asymmetry": 0.6, "Vzz_axis": "at 50° to its shortest bond (to H)"}}}, "structure": {"cell": {"a": 8.014, "b": 4.628, "c": 6.314}, "sites": [["Eu", "4c", 0.1873, 0.25, 0.1559], ["Be", "4c", 0.0545, 0.25, 0.6925], ["H", "4c", 0.1843, 0.25, 0.5364], ["H", "4c", 0.3821, 0.25, 0.8646], ["H", "8d", 0.0827, 0.0042, 0.8268]], "relaxed_in": "r²SCAN", "starting_structure": "a guess, made by putting other elements into another crystal's structure, and relaxing or resizing it with learned potentials"}, "ground_state": {"method": "r²SCAN", "program": "dft", "energy_above_hull_meV_per_atom": 0, "magnetic_order": "ferromagnetic"}, "notes_on_the_results": {"notes": ["No hyperfine field is given, since in our tests at Eu and Gd its contact part was 3 to 8 times the whole measured field."]}, "run_times": {"this_property": ["r²SCAN single point with electric field gradients (24 atoms, 160 k-points, spin-polarised): 23 s on 16 vCPUs (Intel Xeon)."]}}